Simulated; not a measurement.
{"material": "amorphous Si₆₃Ba₃₇ oxide", "nominal_atomic_percent": {"Ba": 14.07, "O": 61.98, "Si": 23.95}, "how_its_cells_were_made": "The learned potential PET-MAD-S 1.6 cooled 6 melts of about 100 atoms (starting temperature 3900 to 4200 K) at 86 to 93 K/ps, with its pressure corrected to DFT's, to 45% of their starting temperature, and then to 300 K in a few ps. VASP, in r²SCAN+rVV10 without spin, then relaxed each glass's atoms and volume at 0 K. Springs kept the hot anions from pairing. So fast a quench leaves more disorder than a real glass has, and the composition may really crystallise or unmix.", "cell": "Number 2 of 6. One cell's values scatter about the glass's.", "atoms_in_the_cell": {"Ba": 14, "O": 62, "Si": 24}, "structure": {"method": "A learned potential's quench, last relaxed in r²SCAN+rVV10 by our DFT code.", "cubic_cell_side_angstrom": 11.586, "positions_angstrom": {"Ba": [[3.42, 0.3, 1.69], [8.64, 4.95, 6.67], [5.03, 2.67, 6.99], [8.61, 10.44, 8.35], [0.7, 10.53, 10.53], [2.09, 3.86, 11.53], [4.69, 10.38, 7.44], [1.15, 4.18, 6.93], [11.55, 8.53, 5.52], [6.5, 2.18, 3.25], [7.72, 6.22, 1.91], [11.09, 2.07, 3.12], [4.93, 9.02, 0.05], [8.82, 1.28, 11.33]], "O": [[8.67, 0.69, 4.81], [10.54, 0.72, 9.33], [9.18, 5.28, 9.94], [5.53, 10.53, 2.37], [8.64, 7.6, 11.27], [10.11, 8.99, 1.5], [2.25, 9.17, 0.69], [5.26, 6.8, 4.19], [4.66, 5.11, 8.46], [11.46, 11.36, 1.35], [9.39, 10.17, 10.84], [7.85, 0.33, 1.89], [7.47, 5.16, 4.19], [7.33, 2.75, 5.85], [6.76, 0.3, 6.67], [5.07, 6.82, 1.58], [0.99, 10.6, 6.57], [0.72, 9.18, 2.85], [5.1, 11.52, 11.32], [2.53, 3.35, 4.7], [2.05, 0.32, 8.54], [3.09, 7.0, 7.63], [7.07, 0.51, 9.52], [0.64, 5.98, 4.18], [4.33, 1.39, 4.39], [6.05, 2.41, 10.79], [11.53, 6.41, 7.31], [6.86, 3.92, 1.18], [10.35, 7.6, 9.37], [4.43, 2.75, 1.33], [9.73, 6.66, 5.07], [3.46, 9.11, 9.32], [2.36, 1.26, 10.94], [9.31, 9.89, 5.92], [5.87, 6.79, 10.06], [10.41, 3.36, 8.55], [3.47, 5.35, 5.96], [2.53, 1.26, 6.23], [1.16, 6.84, 1.64], [10.44, 5.58, 2.65], [1.7, 1.08, 3.65], [4.45, 1.1, 9.08], [3.21, 5.56, 3.21], [10.53, 4.08, 5.0], [5.47, 7.51, 7.49], [0.15, 1.6, 7.11], [5.04, 4.17, 4.33], [0.97, 4.14, 2.14], [7.54, 9.34, 1.15], [3.13, 8.1, 2.96], [10.35, 10.65, 3.64], [3.28, 6.54, 10.2], [7.79, 9.99, 3.7], [7.93, 7.14, 8.63], [6.42, 9.26, 9.15], [2.57, 2.95, 8.83], [0.18, 5.33, 9.7], [4.76, 4.59, 11.1], [10.68, 3.37, 11.24], [5.91, 5.45, 6.36], [1.21, 7.8, 9.28], [9.11, 1.48, 7.28]], "Si": [[4.66, 5.7, 9.98], [6.4, 7.73, 8.8], [3.49, 4.62, 4.48], [0.06, 6.76, 8.84], [4.21, 6.87, 2.89], [4.49, 6.14, 7.13], [8.98, 10.64, 4.57], [8.95, 9.14, 0.35], [10.45, 1.73, 8.13], [7.91, 1.29, 6.17], [0.55, 5.61, 2.54], [11.06, 10.12, 2.27], [7.11, 10.53, 2.29], [10.58, 5.55, 4.34], [2.82, 7.7, 9.08], [2.79, 1.67, 4.63], [2.84, 1.48, 9.43], [10.51, 4.26, 9.97], [8.99, 6.89, 9.85], [1.83, 8.33, 1.96], [6.03, 5.45, 4.73], [5.55, 3.41, 0.4], [5.7, 0.89, 10.23], [1.36, 0.45, 7.05]]}}, "density": {"method": "The volume that VASP's r²SCAN+rVV10 gave after the learned potential's quench.", "known_error": "It was 4% from the measured density (root mean square) in 45 oxide glasses and dense films.", "g_per_cm3": 3.83}, "thermal_conductivity": {"method": "Calculated by the harmonic theory of Allen and Feldman, in r²SCAN+rVV10 without spin, by our plane-wave PAW DFT code. That relaxed the cell's atoms again at its volume, to 0.003 eV/Å, and found its force constants by perturbation theory, at 500 eV and Γ. They were interpolated to 4×4×4 wavevectors, with the long-ranged forces of the Born charges. A mode's diffusivity sums its couplings to the others by the heat flux, and we gave that sum's delta function a Gaussian's standard deviation of 1.3 meV, which is four spacings of the lower half of the modes. The modes have Bose–Einstein statistics, and the structure is frozen at every temperature. Anharmonicity, the long free paths of sound waves, any electrons' heat and a film's interfaces are left out.", "known_error": "It usually reads low, and it failed its check on films. For about 55 bulk oxide glasses at room temperature, it gave a median 0.8 of the measured value, and 0.65 to 1.1 for eight in ten. About a quarter of those were measured as diffusivities, which we multiplied by our own heat capacities. For 19 oxide and nitride films the median was 0.8 too, but that range was 0.5 to 1.6, and it predicted the changes between one laboratory's films no better than assuming none. In–Zn and In–Ga–Zn oxides read 0.45 to 0.75, and no oxide of Hf or Zr could be checked. Other temperatures are nearly unchecked, and the cold values can be much lower still, as Si₃N₄'s was at 100 K.", "at_300_k_w_per_m_k": 0.498, "along_x_y_and_z_at_300_k_w_per_m_k": [0.55, 0.452, 0.492], "by_temperature_w_per_m_k": {"100 K": 0.301, "150 K": 0.377, "200 K": 0.43, "250 K": 0.468, "300 K": 0.498, "400 K": 0.54, "500 K": 0.567, "600 K": 0.584}}, "dielectric_response": {"method": "Perturbation theory in r²SCAN+rVV10 by our DFT code, on a shifted 2×2×2 mesh, with the ions' part from the harmonic modes at Γ. One soft mode can dominate that part in a cell.", "known_error": "These weren't themselves checked against measurements. In 356 oxide cells both constants were a median 2% above those of a method in VASP, whose static constant erred by about 25% against measured oxides. That one was 1.6 to 1.8 times too high for five of nine films with much La or Zr, and only 0.4 to 0.6 of the four highest measured constants, those of Nb₂O₅, SrTa₂O₆, LaLuO₃ and a bismuth borate.", "electronic_dielectric_constant": 2.68, "static_dielectric_constant": 9.66, "mean_born_charges_e": {"Ba": 2.63, "O": -1.78, "Si": 3.07}}, "run_times": ["r²SCAN+rVV10 relaxation, perturbation theory with a field and Allen–Feldman sums in our DFT code (100 atoms): 494 s on 16 vCPUs (AMD EPYC)."]}